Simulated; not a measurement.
{"formula": "FeNbTe2", "space_group": "Pmna", "property": "plasma frequency and Fermi velocity", "method": {"name": "r²SCAN+rVV10", "program": "The DFT code and BoltzTraP2 26.3.1", "known_error": "In our tests on 28 metals, its plasma frequencies missed the measured ones by 13% in the median and were mostly too high, most of all in the magnets Fe and FeSn, at 1.7 and 2.6 times the measured."}, "notes": ["BoltzTraP2 interpolated the bands from 1710 irreducible k-points. The sums over the Fermi surface are at 300 K, without spin–orbit coupling. The plasma frequency is Drude's, unscreened. All electrons are taken to have one mean free path λ, which isn't calculated. Correlations that make electrons heavier are left out.", "These are the figures of the magnetic order that is given, and can change much with that order.", "The remaining notes are on the crystal's structure and ground state.", "A measured crystal that otherwise matches it is reported with a distortion to a lower symmetry, which the calculated one lacks.", "r²SCAN+rVV10 can give a metal moments that are too large, or that the real one lacks, and can choose the wrong order.", "r²SCAN puts the magnetic metals Cr, Fe and Co too low in energy beside many of their compounds, so this crystal's energy above the hull may be too high."], "caution": "The crystal's structure or ground state is in some doubt; see the notes after the results.", "structure": {"cell": {"a": 8.044, "b": 7.4, "c": 6.338}, "sites": [["Fe", "4h", 0, 0.1149, 0.1346], ["Nb", "4e", 0.2968, 0, 0], ["Te", "4g", 0.25, 0.3163, 0.25], ["Te", "4h", 0, 0.2262, 0.7428]], "relaxed_in": "r²SCAN+rVV10", "starting_structure": "a calculated one from the Materials Project"}, "values": {"plasma_frequency_eV": 2.01, "rms_fermi_velocity_1e5_m_per_s": 3.15, "resistivity_times_mean_free_path_1e-16_ohm_m2": 40.0, "lowest_plasma_frequency_eV": 1.25, "highest_plasma_frequency_eV": 2.65, "resistivity_times_mean_free_path_along_best_axis_1e-16_ohm_m2": 23.9, "resistivity_times_mean_free_path_along_worst_axis_1e-16_ohm_m2": 89.1, "spin_polarisation_of_current_percent": -9}, "ground_state": {"method": "r²SCAN+rVV10", "program": "dft", "energy_above_hull_meV_per_atom": 63, "magnetic_order": "ferrimagnetic", "kind_of_order_is_decided_in_this_method": false}, "notes_on_the_results": {"notes": ["The plasma frequency is 2.65 eV along c, 1.88 along a and 1.25 along b, with a root mean square of 2.01.", "The resistivity times λ is 23.9 × 10⁻¹⁶ Ω m² along c, 45.4 along a and 89.1 along b, with a harmonic mean of 40.0.", "The mean plasma frequency is 1.36 eV for the majority spin and 1.48 eV for the minority spin, which add in squares. In these sums the two spins have 0.15 and 0.21 states per eV and atom, with root-mean-square velocities of 3.29 and 3.04 × 10⁵ m/s. With one relaxation time, the current's spin polarisation is 9%, in favour of the minority spin.", "The remaining notes are on the crystal's structure and ground state.", "Another structure of this formula, a measured one (COD 7132970) in space group P2_1/c, lies 13 meV per atom below the crystal.", "The magnetic order is undecided, since the lowest states are too close to rank with confidence."]}, "run_times": {"this_property": ["r²SCAN+rVV10 single point with band energies, 13 runs (16 atoms, 240 k-points, spin-polarised): from 38 s (bands at 45 k-points) to 92 s (bands at 427 k-points) on 16 vCPUs (AMD EPYC), summing to 16 min.", "BoltzTraP2, band interpolation and Boltzmann transport, 5 runs (16 atoms, 14 bands): from 4 s (45 irreducible k-points) to 22 s (1,710 irreducible k-points) on 4 vCPUs (AMD EPYC), summing to 39 s.", "Together these used 4.3 vCPU-hours."]}}